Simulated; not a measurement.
{"formula": "BeSe2O5", "space_group": "P-1", "property": "refractive index and optical absorption", "method": {"name": "r²SCAN+rVV10 by independent particles, moved to HSE06's gap, without excitons, local fields, phonons or spin–orbit coupling", "program": "dft", "known_error": "In our tests on 54 crystals with direct gaps over 1.2 eV, it missed the refractive index measured below the gap by 3% on average, while Abbe numbers were about a quarter too high, and absorption near the edge was often only half the measured."}, "notes": ["Local fields would lower the index and the absorption most for light polarised perpendicular to its chains.", "Coordinates of k are in the reciprocal axes of the conventional cell.", "The remaining notes are on the crystal's structure and ground state.", "The gap in r²SCAN+rVV10 is typically 20 to 30% too narrow, by our tests."], "caution": "The crystal's structure or ground state is in some doubt; see the notes after the results.", "values": {"refractive_index_at_long_wavelengths": 1.84, "electronic_permittivity": 3.39, "refractive_index_at_589_nm": 1.88, "refractive_index_at_589_nm_by_polarisation": {"at 13° from a": 1.76, "nearly perpendicular to the ab plane": 1.87, "at 31° from b": 1.99}, "birefringence_at_long_wavelengths": 0.204, "birefringence_at_589_nm": 0.229, "abbe_number": 32, "onset_of_direct_absorption_at_1_per_μm_eV": 4.81, "onset_above_band_gap_eV": 0.05, "onset_of_direct_absorption_at_10_per_μm_eV": 4.88, "direct_absorption_at_589_nm_per_μm": 0, "efficiency_of_an_ideal_solar_cell_0.5_μm_thick_by_direct_absorption_percent": 0.0}, "structure": {"cell": {"a": 5.378, "b": 6.822, "c": 7.431, "alpha": 110.81, "beta": 104.21, "gamma": 110.23}, "sites": [["Be", "2i", 0.1353, 0.3597, 0.1523], ["Se", "2i", 0.1105, 0.3286, 0.7353], ["Se", "2i", 0.3979, 0.0611, 0.2266], ["O", "2i", 0.1246, 0.573, 0.3356], ["O", "2i", 0.1447, 0.9767, 0.3447], ["O", "2i", 0.1825, 0.876, 0.9665], ["O", "2i", 0.2316, 0.4573, 0.9983], ["O", "2i", 0.3997, 0.317, 0.2651]], "relaxed_in": "r²SCAN+rVV10", "starting_structure": "a guess, made by putting other elements into another crystal's structure, and relaxing or resizing it with learned potentials"}, "ground_state": {"method": "r²SCAN+rVV10", "program": "dft", "energy_above_hull_meV_per_atom": 0, "magnetic_order": "none"}, "notes_on_the_results": {"notes": ["Every transition is moved up by 1.02 eV, which makes the least direct gap 4.81 eV, as in HSE06. The band gap in HSE06 is 4.77 eV, and without phonons nothing is absorbed between the two.", "The transition across r²SCAN+rVV10's least direct gap, at a point near k = (0.36, 0.13, −0.21), is allowed: its Kane energy 2|p|²/m is 1.19 eV, as a mean over polarisations.", "Some polarisation reaches 1 per μm at 4.81 eV, and at 5.32 eV all of them do, a spread of 0.51 eV. The first polarisation lies at 39° from b and the last at 40° from c, 82° apart.", "Up to 12 eV, the mean ε₂, smoothed by 0.1 eV, has peaks of 3.2 at 7.5 eV and 3.8 at 8.5 eV.", "The onsets share the error of HSE06's gap. In our tests on crystals other than halides to which it gave 4 to 6 eV, HSE06 missed 14 measured band gaps by 0.4 eV on average, nearly always too narrow, and 28 edges of absorption by as much, either way.", "The remaining notes are on the crystal's structure and ground state.", "The crystal's relaxation moved far from the starting structure."]}, "run_times": {"this_property": ["HSE06 single point with band energies (16 atoms, 36 k-points, bands at 9 k-points): 27 s on 16 vCPUs (Intel Xeon).", "r²SCAN+rVV10 single point with independent-particle optics (16 atoms, 80 k-points, 40-point k-mesh for the optics, 112 bands, k·p interpolation between the k-points): 11 s on 16 vCPUs (AMD EPYC).", "r²SCAN+rVV10 single point with independent-particle optics (16 atoms, 80 k-points, 1 k-point for the optics, 28 empty bands): 16 s on 16 vCPUs (Intel Xeon).", "Together these used 14 vCPU-minutes."]}}